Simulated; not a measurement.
{"formula": "K2Si4O9", "space_group": "P6_3/m", "property": "relaxed structure and ground state", "method": {"name": "r²SCAN+rVV10", "program": "dft", "in_general": "The crystal is relaxed with density functional theory in a plane-wave PAW code, using r²SCAN+rVV10, with spin. That is r²SCAN, a meta-GGA functional, with the nonlocal rVV10 term for dispersion forces. DFT starts from a learned potential's guess (PET-MAD or PET-OMat) where that lies near the starting structure, and from the starting structure too where the guess goes far. A few collinear magnetic orders are tried wherever a moment survives, and the relaxation keeps the starting symmetry unless such an order lowers it. All this is at 0 K, for perfectly ordered crystals, without zero-point energy, spin–orbit coupling or a Hubbard U."}, "values": {"volume_Å3_per_atom": 11.9, "density_g_per_cm3": 3.11, "formation_energy_eV_per_atom": -2.915, "cohesive_energy_eV_per_atom": 6.03, "band_gap_eV": 5.56, "least_direct_gap_eV": 5.87, "magnetic_order": "none"}, "structure": {"cell": {"a": 6.582, "c": 9.516}, "sites": [["K", "4f", "1/3", "2/3", 0.0561], ["Si", "2b", 0, 0, 0], ["Si", "6h", 0.3646, 0.1287, 0.25], ["O", "6h", 0.4884, 0.4163, 0.25], ["O", "12i", 0.0178, 0.7869, 0.6059]], "relaxed_in": "r²SCAN+rVV10", "starting_structure": "a measured one from the Crystallography Open Database", "before_relaxation": {"space_group": "P6_3/m", "cell": {"a": 6.612, "c": 9.51}, "sites": [["K", "4f", "1/3", "2/3", 0.0578], ["Si", "2b", 0, 0, 0], ["Si", "6h", 0.3653, 0.1319, 0.25], ["O", "6h", 0.4915, 0.4181, 0.25], ["O", "12i", 0.023, 0.7909, 0.6061]]}}, "measured": ["Measured at an unlisted temperature: a = 6.612 Å and c = 9.510 Å (Swanson and Prewitt, American Mineralogist 68, 581, 1983; COD 9000877). That crystal was made under high pressure. The relaxed volume is 0.8% smaller. In the measured cell, the relaxed fractional coordinates put every atom within 0.04 Å of its measured place."], "notes_on_the_results": {"notes": ["Relaxed K₂Si₄O₉: space group P6_3/m, 30 atoms in the primitive cell, 11.90 Å³ per atom, 3.11 g/cm³", "Neighbours: K has 12 O at 2.75 to 3.29 Å. Si1 has 6 O at 1.78 Å [SiO₆ octahedron]. Si2 has 4 O (2 at 1.60, 1 at 1.64 and 1 at 1.66 Å) [SiO₄ tetrahedron, angles 104 to 119°]. O1 has 2 Si at 1.64 and 1.66 Å (134° apart) and 4 K (2 at 2.97 and 2 at 3.29 Å). O2 has 2 Si at 1.60 and 1.78 Å (141° apart) and 2 K at 2.75 and 2.99 Å. The shortest Si–Si distance is 3.04 Å, K–Si 3.40 Å and K–K 3.69 Å.", "Formation energy: −2.915 eV per atom, from bcc K (space group Im-3m), Si (space group Fd-3m) and O₂ molecules.", "Cohesive energy: 6.03 eV per atom, from free atoms. The elements' own are K 0.92, Si 4.82, O 2.85. The calculated values leave out spin–orbit coupling, which hardly changes the cohesive energy of this crystal. That estimate has only the changes in the elements' own cohesive energies.", "Magnetism: no moments survive from a start with parallel spins.", "Band gap (r²SCAN+rVV10): 5.56 eV, indirect, from M to Γ. The least direct gap is 5.87 eV, at Γ."]}, "run_times": {"this_calculation": ["The learned potential PET-MAD, first guess at the structure, which DFT may not use (30 atoms): 11 s on 4 vCPUs (AMD EPYC).", "r²SCAN+rVV10 single point, 2 runs (30 atoms): 7 s (48 k-points, spin-polarised) and 8 s (144 k-points) on 16 vCPUs (AMD EPYC).", "r²SCAN+rVV10 relaxation (30 atoms, 48 k-points, 6 steps): 7 s on 16 vCPUs (AMD EPYC).", "r²SCAN+rVV10 single point with band energies, 2 runs (30 atoms, 48 k-points): 6 s (bands at 24 k-points) and 28 s (bands at 59 k-points) on 16 vCPUs.", "Together these used 16 vCPU-minutes."]}}